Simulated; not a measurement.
{"material": "amorphous SiO₂/largely crystalline HfO₂ with an oxide layer of 75% Tl and 25% Ti", "family": "dipole layers between amorphous silica and largely crystalline hafnia", "design": {"dopant": "Tl", "codopant": "Ti", "share": 25}, "added_cations_1e14_per_cm2": {"Ti": 1.81, "Tl": 5.44}, "method": "Learned potentials made this structure. NEP89 quenched the two films, and PET-MAD relaxed them, and then, with every mass set to 25 u, melted the middle of the stack at 5000 K, held it at 3200 K for 4.5 ps, cooled it to 1400 K in 9 ps and then to 100 K, and relaxed it. r²SCAN at 500 eV (PAW, Γ point, dipole correction) then relaxed it for up to 12 steps, towards 0.12 eV/Å. Atoms tagged 0 stayed where the potentials put them, and those tagged 2 moved as one body. The undoped stacks' and crystalline oxides' values were calculated beforehand in the DFT code, with the same PAW files. A threshold shift is the vacuum step of a blank, which is the same stack with a layer of HfO₂, less this stack's.", "check_against_measurements": "This method missed its check: for six elements, differences between mean shifts were 0.32 V off, where 0.25 was allowed and predicting no change gives 0.44. That supports a large change's direction, and not its size. The other quantities are unchecked. Measured with Ti alone, in other stacks: about +0.25 V for 1 nm of its oxide (Maeng et al., Applied Physics Letters 96, 082905, 2010). No measured shift was compared for Tl.", "limits": "There is no silicon channel, gate metal or fixed charge, and the layer was put at the interface by hand. The potentials have no explicit long-range electrostatics. PET-MAD's energies favour large dipoles more than r²SCAN's do, so it probably exaggerates differences between layers. The slab's free faces can set its gap. The melt's height is fixed by an assumed volume for each oxide, which the added thickness mostly repeats.", "note": "This is one small glass. Its step scatters from glass to glass by 0.6 to 1.2 V, depending on the layer, so only the mean of many is a prediction. A state's shares are as the DFT code divides it among the atoms, and another division would give other shares.", "zero_of_the_shifts": "The blank only adds HfO₂ to HfO₂, which should shift nothing, yet its vacuum step lies 0.26 ± 0.05 V from that of the stack with no layer, for an unknown cause. So the zero of these shifts is unsure by about that much, and those from the blank were mostly more negative than the measured ones.", "threshold_shift_of_all_cells_V": {"mean": -0.962, "standard_error": 0.072, "cells": 125, "mean_from_the_stack_with_no_layer": -0.69}, "r2SCAN": {"vacuum_step_hafnia_less_silica_eV": -0.775, "slab_gap_eV": 3.325, "highest_filled_state_shares": {"O": 0.55, "Si": 0.01, "Hf": 0.03, "Tl": 0.41, "Ti": 0.0}, "lowest_empty_state_shares": {"O": 0.21, "Si": 0.0, "Hf": 0.06, "Tl": 0.08, "Ti": 0.65}, "threshold_shift_V": -0.201, "largest_force_left_eV_per_angstrom": 0.611, "dopants": {"Ti": {"effective_coordination_number": 4.63, "oxygen_bond_angstrom": 1.902, "share_of_its_oxygens_on_Si": 0.0, "share_of_its_oxygens_on_Hf": 1.0}, "Tl": {"effective_coordination_number": 2.96, "oxygen_bond_angstrom": 2.592, "share_of_its_oxygens_on_Si": 0.29, "share_of_its_oxygens_on_Hf": 0.82}}, "Si_O_Si_bridges": 45, "oxygens_on_one_Si": 6, "O_O_bonds": 0}, "structure_from_the_learned_potentials": {"cell_angstrom": [10.5, 10.5, 29.0], "elements": "O O O O O O Si O Si Si Si O O O O O Si Si Si O O O O O O Si Si Si O O O Si O O O O Si O O O O Si O O O O Si Si O O Si Si O O Si O O O O O Si Si Si Si O O O Si O O O Si O O Hf O O Hf O Hf O O O Hf O Hf O O O O Hf O Hf Hf Hf Hf O O O O O O Hf O O O Hf O Hf O O O O Hf O O Hf Hf O O O Hf O O Hf O Hf O O O Hf Hf O O O Hf Hf O O O O Hf O O O O Tl O Tl O O O Tl Tl O Ti Ti Tl Tl", "tags": "101110011011010001010010011000100001011110010000100011110011111001010101211122122221221112212111211211222111121122221212211221122111221221112221111111111111111", "positions_angstrom": [[8.153, 2.669, 9.736], [5.072, 6.774, 6.408], [5.703, 5.776, 10.085], [7.99, 4.412, 11.657], [0.076, 8.854, 12.216], [7.881, 7.636, 6.071], [1.552, 8.604, 6.413], [5.84, 8.255, 10.794], [3.065, 5.931, 9.631], [4.148, 9.952, 6.246], [8.138, 0.304, 11.473], [3.543, 7.183, 10.654], [2.979, 3.093, 6.315], [3.847, 1.69, 12.746], [3.766, 5.393, 8.138], [9.77, 1.144, 8.503], [4.413, 2.364, 6.547], [4.496, 8.051, 11.694], [8.202, 1.289, 8.906], [3.419, 4.576, 10.461], [1.189, 4.68, 7.897], [5.832, 3.13, 6.239], [1.756, 0.405, 12.029], [2.469, 7.542, 7.278], [9.342, 5.638, 5.35], [9.133, 8.307, 12.762], [3.369, 0.488, 11.81], [9.357, 4.074, 5.796], [6.7, 7.83, 8.262], [0.802, 9.751, 7.277], [1.506, 6.388, 9.574], [0.252, 5.694, 8.758], [4.373, 0.968, 5.698], [9.897, 6.681, 7.758], [2.63, 5.498, 5.815], [7.995, 6.815, 10.162], [3.447, 0.871, 8.7], [7.405, 1.666, 12.04], [0.67, 9.838, 9.854], [5.812, 3.24, 10.64], [9.173, 6.701, 12.335], [7.42, 2.819, 6.519], [1.883, 1.278, 8.517], [4.687, 7.324, 13.137], [0.444, 3.66, 5.709], [4.423, 2.023, 8.135], [1.805, 4.212, 6.44], [0.62, 0.262, 8.516], [7.992, 9.35, 12.172], [3.784, 10.035, 7.838], [9.432, 7.019, 6.218], [6.34, 7.835, 6.685], [3.924, 9.495, 12.139], [9.886, 5.158, 10.028], [6.494, 7.185, 9.764], [9.016, 8.47, 14.336], [8.34, 2.939, 5.11], [7.462, 1.465, 7.452], [3.481, 5.625, 14.813], [3.752, 0.698, 10.258], [4.977, 4.579, 10.975], [8.765, 5.731, 11.061], [4.757, 6.695, 14.67], [3.541, 6.37, 6.863], [8.438, 3.956, 7.195], [7.691, 0.118, 9.898], [2.795, 9.296, 5.541], [7.342, 3.014, 11.078], [5.598, 9.187, 6.121], [9.711, 0.717, 11.565], [0.24, 7.899, 5.674], [0.468, 10.203, 11.413], [7.87, 3.071, 21.871], [1.645, 4.055, 13.07], [2.989, 4.604, 16.547], [1.553, 9.639, 17.934], [7.87, 10.072, 21.872], [4.032, 1.317, 22.368], [0.969, 4.65, 16.71], [1.366, 6.566, 23.464], [7.914, 1.319, 23.829], [10.398, 6.568, 22.07], [10.397, 3.068, 22.072], [8.018, 2.978, 19.583], [2.661, 4.817, 23.84], [1.367, 3.066, 23.464], [9.074, 9.495, 17.877], [3.765, 1.304, 20.237], [6.24, 5.981, 18.732], [7.914, 4.819, 23.827], [6.621, 3.066, 23.458], [1.501, 8.41, 20.089], [9.284, 4.817, 22.356], [2.3, 2.76, 19.859], [7.032, 5.487, 16.652], [7.992, 10.112, 19.496], [0.22, 1.317, 23.884], [8.476, 3.907, 17.744], [0.906, 6.257, 18.914], [5.474, 1.316, 23.89], [6.685, 8.534, 19.321], [3.695, 6.343, 18.059], [1.367, 10.066, 23.464], [0.22, 4.818, 23.886], [2.62, 6.57, 21.882], [6.073, 3.414, 19.547], [3.408, 3.506, 13.503], [3.652, 4.851, 20.274], [2.784, 10.002, 19.594], [10.396, 10.066, 22.073], [1.372, 1.082, 19.536], [4.221, 9.688, 18.071], [5.145, 10.067, 22.077], [6.62, 6.566, 23.457], [2.661, 1.32, 23.841], [5.473, 8.316, 23.889], [5.143, 7.947, 17.915], [9.284, 1.317, 22.356], [8.742, 5.816, 15.662], [2.619, 3.071, 21.881], [7.871, 6.571, 21.871], [7.842, 6.757, 19.774], [8.758, 4.873, 20.198], [2.662, 8.319, 23.838], [4.033, 8.316, 22.367], [9.171, 8.333, 20.214], [8.927, 7.71, 16.148], [5.474, 4.816, 23.889], [7.913, 8.318, 23.826], [0.333, 7.766, 16.58], [2.645, 6.687, 19.83], [0.166, 8.237, 18.567], [0.219, 8.316, 23.886], [5.145, 3.067, 22.077], [7.243, 1.182, 18.492], [6.621, 10.066, 23.458], [9.284, 8.317, 22.356], [3.139, 3.029, 15.415], [9.024, 1.314, 20.25], [3.294, 3.412, 18.225], [5.145, 6.566, 22.075], [4.032, 4.816, 22.368], [2.619, 10.073, 21.882], [5.242, 4.382, 16.97], [3.998, 8.187, 20.139], [6.937, 7.547, 16.82], [0.347, 1.141, 17.452], [6.105, 5.854, 14.918], [7.953, 1.412, 16.186], [0.518, 3.638, 19.194], [4.836, 4.614, 12.57], [4.518, 7.807, 15.852], [1.63, 6.472, 12.896], [10.204, 3.69, 14.509], [9.041, 6.607, 18.17], [10.293, 4.874, 18.135], [4.938, 4.53, 18.823], [4.82, 1.372, 17.058], [2.238, 9.14, 15.576]]}, "structure_after_r2SCAN": {"cell_angstrom": [10.5, 10.5, 29.0], "elements": "O O O O O O Si O Si Si Si O O O O O Si Si Si O O O O O O Si Si Si O O O Si O O O O Si O O O O Si O O O O Si Si O O Si Si O O Si O O O O O Si Si Si Si O O O Si O O O Si O O Hf O O Hf O Hf O O O Hf O Hf O O O O Hf O Hf Hf Hf Hf O O O O O O Hf O O O Hf O Hf O O O O Hf O O Hf Hf O O O Hf O O Hf O Hf O O O Hf Hf O O O Hf Hf O O O O Hf O O O O Tl O Tl O O O Tl Tl O Ti Ti Tl Tl", "tags": "101110011011010001010010011000100001011110010000100011110011111001010101211122122221221112212111211211222111121122221212211221122111221221112221111111111111111", "positions_angstrom": [[8.185, 2.658, 9.73], [5.072, 6.774, 6.408], [5.754, 5.674, 9.955], [7.997, 4.368, 11.643], [0.216, 8.747, 12.124], [7.881, 7.636, 6.071], [1.552, 8.604, 6.413], [5.91, 8.127, 10.816], [3.061, 5.88, 9.636], [4.148, 9.952, 6.246], [8.238, 0.246, 11.502], [3.598, 7.09, 10.636], [2.979, 3.093, 6.315], [4.058, 1.516, 12.713], [3.766, 5.393, 8.138], [9.77, 1.144, 8.503], [4.413, 2.364, 6.547], [4.554, 7.917, 11.688], [8.202, 1.289, 8.906], [3.45, 4.485, 10.39], [1.189, 4.68, 7.897], [5.832, 3.13, 6.239], [1.855, 0.337, 12.02], [2.469, 7.542, 7.278], [9.342, 5.638, 5.35], [9.313, 8.216, 12.755], [3.466, 0.365, 11.786], [9.357, 4.074, 5.796], [6.7, 7.83, 8.262], [0.802, 9.751, 7.277], [1.515, 6.372, 9.564], [0.252, 5.694, 8.758], [4.373, 0.968, 5.698], [9.897, 6.681, 7.758], [2.63, 5.498, 5.815], [8.038, 6.736, 10.104], [3.447, 0.871, 8.7], [7.494, 1.616, 12.047], [0.724, 9.822, 9.826], [5.852, 3.127, 10.568], [9.22, 6.64, 12.283], [7.42, 2.819, 6.519], [1.883, 1.278, 8.517], [4.751, 7.174, 13.112], [0.444, 3.66, 5.709], [4.423, 2.023, 8.135], [1.805, 4.212, 6.44], [0.62, 0.262, 8.516], [8.141, 9.299, 12.257], [3.784, 10.035, 7.838], [9.432, 7.019, 6.218], [6.34, 7.835, 6.685], [3.991, 9.366, 12.098], [9.909, 5.091, 10.005], [6.535, 7.102, 9.73], [9.43, 8.254, 14.35], [8.34, 2.939, 5.11], [7.462, 1.465, 7.452], [3.86, 5.337, 14.844], [3.796, 0.635, 10.232], [5.026, 4.489, 10.848], [8.791, 5.669, 11.04], [5.1, 6.406, 14.532], [3.541, 6.37, 6.863], [8.438, 3.956, 7.195], [7.764, 0.094, 9.922], [2.795, 9.296, 5.541], [7.374, 2.96, 11.082], [5.598, 9.187, 6.121], [9.81, 0.65, 11.585], [0.24, 7.899, 5.674], [0.566, 10.141, 11.397], [8.996, 2.239, 21.61], [1.896, 3.802, 13.208], [3.454, 4.256, 16.586], [2.529, 8.836, 17.716], [8.995, 9.24, 21.61], [5.157, 0.485, 22.107], [1.51, 3.785, 16.507], [2.492, 5.734, 23.202], [9.039, 0.487, 23.567], [11.524, 5.736, 21.808], [11.523, 2.236, 21.81], [9.011, 2.029, 19.41], [3.786, 3.985, 23.578], [2.492, 2.234, 23.202], [10.015, 8.653, 17.619], [4.864, 0.52, 20.018], [7.319, 5.286, 18.338], [9.039, 3.987, 23.565], [7.746, 2.234, 23.197], [2.558, 7.535, 19.833], [10.409, 3.985, 22.094], [3.57, 2.079, 19.574], [7.54, 5.146, 16.025], [9.063, 9.267, 19.35], [1.346, 0.485, 23.623], [9.938, 2.662, 17.769], [2.236, 5.534, 18.223], [6.6, 0.484, 23.628], [7.725, 7.733, 19.209], [4.83, 5.57, 17.762], [2.492, 9.234, 23.203], [1.345, 3.986, 23.624], [3.746, 5.738, 21.621], [7.152, 2.727, 19.252], [3.711, 3.344, 13.474], [4.807, 4.057, 20.003], [3.765, 9.309, 19.337], [11.522, 9.234, 21.811], [2.555, 0.478, 19.039], [5.238, 9.162, 17.952], [6.27, 9.235, 21.815], [7.746, 5.734, 23.196], [3.786, 0.488, 23.579], [6.599, 7.484, 23.628], [6.07, 7.418, 17.84], [10.409, 0.485, 22.095], [9.324, 5.322, 15.316], [3.744, 2.239, 21.619], [8.997, 5.738, 21.61], [8.88, 5.952, 19.486], [9.874, 4.08, 19.89], [3.787, 7.487, 23.576], [5.158, 7.484, 22.105], [10.272, 7.491, 19.947], [9.754, 7.204, 16.012], [6.599, 3.984, 23.628], [9.038, 7.486, 23.564], [1.201, 7.127, 16.138], [3.735, 5.858, 19.563], [1.257, 7.398, 18.265], [1.345, 7.483, 23.624], [6.27, 2.234, 21.815], [8.2, 0.326, 18.46], [7.746, 9.233, 23.197], [10.41, 7.484, 22.094], [3.853, 2.769, 15.332], [10.177, 0.435, 20.012], [4.355, 2.839, 17.866], [6.27, 5.734, 21.813], [5.157, 3.984, 22.106], [3.744, 9.241, 21.62], [6.564, 3.485, 16.596], [5.076, 7.35, 19.815], [7.712, 7.102, 16.579], [1.323, 0.528, 17.06], [6.476, 5.583, 14.448], [8.681, 0.51, 16.076], [1.871, 3.189, 19.236], [4.961, 4.554, 12.439], [5.137, 7.426, 15.782], [1.672, 6.202, 13.242], [10.561, 2.967, 14.513], [10.138, 5.836, 17.928], [11.189, 3.998, 18.174], [6.089, 3.796, 18.377], [5.355, 0.977, 16.275], [3.04, 8.763, 15.362]]}, "run_times": ["melt and quench of 2 cells with the learned potential PET-MAD, 64 runs (159 atoms): 1,997 to 5,311 s each on 4 vCPUs (AMD EPYC, Intel Xeon).", "r²SCAN relaxation, 125 runs (159 atoms): 112 to 1,273 s each on 16 vCPUs (AMD EPYC, Intel Xeon).", "HSE06 single point, 4 runs (159 atoms): 459 to 720 s each on 16 vCPUs (AMD EPYC)."]}